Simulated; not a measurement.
{"material": "amorphous In₆₅Ga₃₅ oxide", "family": "amorphous oxide semiconductors", "design": {"base": "In", "second": "Ga", "second_percent": 35, "third": null, "third_percent": 0, "fourth": null, "fourth_percent": 0}, "nominal_atomic_percent": {"Ga": 14.0, "In": 26.0, "O": 60.0}, "method": "One cell of this glass, which learned potentials quenched from the melt and DFT then relaxed. One cell's values scatter about the glass's. Springs kept the hot anions from pairing. So fast a quench leaves more disorder than a real glass has, and the composition may really crystallise or unmix. VASP then calculated the cells in r²SCAN+rVV10 at one k-point, without spin. A cell counts as relaxed if no force is over 0.15 eV/Å. A learned potential proposes how the ions follow a strain or a field, and directions in which it slides are pinned. That can leave one cell's modulus a fifth too high. The moduli are Voigt's averages, an upper bound. Neighbours are counted within 1.32 times the cation's usual distance to its three nearest anions, and their means are over the cations. The mean bond length averages each kind of bond's median. The formation energy is from the elements' crystals and molecules, whose runs had their own cutoff and k-meshes, with no correction. The electrons' responses are plain r²SCAN's. ε∞ is from our DFT code, by perturbation theory on a 3×3×3 mesh, with the cells as VASP had relaxed them. The ions' part of κ is VASP's, with Born charges from a finite field at one k-point. The spectrum is VASP's, of independent electrons on a 3×3×3 mesh, with the empty bands raised by HSE06's shift. Tauc's line is fitted where α is 30,000 to 200,000 per cm, and no gap is given where it ends well below the cells' lowest transitions. The index is at 633 nm, from our DFT code's ε∞, with that spectrum's dispersion.", "check_against_measurements": {"summary": "Against measurements on dense films and bulk glasses of oxides and oxynitrides, this method's mean error, and its root-mean-square error in a change, were: density 1% low and 5% (45 cases); Young's modulus 18% low and 21% (29 cases); index 1% high and 3% (34 cases); dielectric constant κ 3% low and 37% (76 cases); Tauc gap 13% low and 23% (31 cases, and 1 with no value). Over amorphous materials of all sorts, they were 1% high and 2% for 50 bond lengths, and 1% high and 13% for 53 coordination numbers. No formation energy or thermal conductivity was compared. Those cases had ε∞ from VASP's finite field at one k-point, so the index and κ with our DFT code's ε∞ haven't been compared with measurements.", "properties": {"density": {"bar": "met", "least_change_taken_as_resolved": "12%"}, "Young's modulus": {"bar": "missed, with an error in a change of 21% (23% among films), against a bar of 11% and 64% for predicting no change", "least_change_taken_as_resolved": "26%"}, "refractive index": {"bar": "missed, with an error in a change of 4.1% among films, against a bar of 3.5% and 19% for predicting no change", "least_change_taken_as_resolved": "7%"}, "dielectric constant κ": {"bar": "missed, with an error in a change of 37% (45% among films), against a bar of 15% and 90% for predicting no change", "least_change_taken_as_resolved": "57%"}, "mean bond length": {"bar": "missed, with an error in a change of 2.7% among films, against a bar of 2% and 22% for predicting no change", "least_change_taken_as_resolved": "4%"}, "mean coordination number": {"bar": "missed, with an error in a change of 13% (15% among films), against a bar of 10% and 69% for predicting no change", "least_change_taken_as_resolved": "17%"}}}, "atoms_in_the_cell": {"Ga": 14, "In": 26, "O": 60}, "density_g_per_cm3": 6.252, "youngs_modulus_gpa": 94.458, "mean_coordination": 5.075, "mean_bond_length_angstrom": 2.066, "formation_energy_ev_per_atom": -1.844, "static_dielectric_constant": 15.035, "refractive_index": 2.097, "bulk_modulus_gpa": 93.646, "shear_modulus_gpa": 35.46, "electronic_dielectric_constant": 4.17, "hse06_gap_between_levels_at_gamma_ev": 2.559, "failures": [], "structure_from_the_learned_potential": {"cubic_cell_side_angstrom": 10.962, "positions_angstrom": {"Ga": [[7.805, 4.341, 6.97], [0.409, 1.626, 8.592], [6.937, 1.954, 5.102], [1.029, 7.224, 6.322], [0.77, 8.094, 3.26], [4.398, 0.288, 3.983], [5.488, 10.559, 9.481], [4.933, 4.301, 6.219], [10.057, 9.714, 7.691], [2.013, 10.467, 2.422], [6.04, 2.778, 10.265], [3.977, 6.001, 2.261], [3.917, 5.598, 10.163], [9.098, 2.91, 10.517]], "In": [[6.779, 5.664, 0.696], [4.281, 3.013, 2.019], [8.433, 9.048, 2.602], [2.616, 0.389, 10.745], [4.001, 1.297, 7.686], [9.822, 5.712, 1.248], [7.237, 4.574, 3.668], [4.303, 7.553, 5.232], [6.153, 6.674, 8.016], [6.598, 9.809, 5.723], [0.362, 8.288, 0.013], [5.053, 8.839, 1.484], [8.935, 7.019, 5.006], [1.476, 3.649, 0.232], [8.021, 8.617, 10.29], [2.064, 4.393, 7.551], [10.264, 10.63, 4.854], [10.451, 1.765, 2.353], [3.236, 8.615, 8.914], [2.077, 2.298, 5.055], [7.974, 0.964, 7.934], [7.379, 1.047, 2.125], [10.297, 3.569, 5.798], [2.397, 9.969, 5.942], [1.012, 5.09, 3.505], [9.968, 6.452, 8.563]], "O": [[1.663, 7.134, 4.59], [10.898, 6.283, 10.456], [8.672, 10.322, 6.441], [4.343, 10.173, 8.042], [7.481, 5.57, 5.544], [4.496, 7.499, 3.135], [4.28, 6.845, 8.863], [5.131, 1.434, 9.42], [9.211, 0.072, 3.102], [8.07, 6.041, 2.423], [2.52, 4.558, 9.64], [2.161, 1.144, 8.872], [5.508, 4.836, 2.304], [5.867, 8.051, 6.585], [6.254, 0.521, 4.016], [1.49, 4.224, 5.292], [3.248, 0.825, 5.805], [1.691, 9.484, 9.923], [4.296, 9.859, 10.694], [1.466, 8.855, 1.732], [7.452, 8.446, 4.334], [0.451, 10.339, 6.601], [6.903, 10.021, 1.512], [9.999, 5.171, 4.474], [3.096, 2.358, 0.435], [7.893, 6.857, 9.042], [6.283, 0.865, 6.628], [2.794, 4.6, 2.377], [0.106, 3.802, 1.835], [6.004, 2.242, 1.085], [7.23, 10.227, 9.199], [9.472, 4.683, 7.548], [10.083, 8.541, 3.949], [8.995, 1.672, 0.893], [3.646, 3.203, 6.964], [8.494, 4.563, 0.116], [1.365, 10.092, 4.091], [4.407, 9.663, 5.012], [9.946, 8.657, 9.187], [7.962, 2.606, 3.568], [10.88, 2.843, 9.964], [3.481, 1.869, 3.53], [10.178, 7.716, 6.644], [7.677, 2.518, 9.373], [0.742, 2.693, 7.131], [5.46, 4.545, 10.407], [3.86, 10.456, 2.349], [0.049, 1.836, 4.445], [0.985, 6.07, 7.706], [9.363, 8.257, 0.909], [2.555, 8.195, 6.896], [8.312, 2.618, 6.331], [6.13, 4.574, 7.655], [0.42, 6.571, 2.235], [6.387, 7.648, 0.309], [9.922, 0.513, 8.57], [3.73, 6.732, 0.613], [1.12, 0.714, 1.397], [5.782, 3.411, 4.89], [3.893, 5.729, 5.987]]}}, "structure_relaxed_by_dft": {"cubic_cell_side_angstrom": 10.934, "positions_angstrom": {"Ga": [[7.785, 4.286, 7.01], [0.426, 1.609, 8.562], [6.928, 1.944, 5.072], [1.028, 7.197, 6.31], [0.78, 8.101, 3.26], [4.379, 0.297, 3.98], [5.486, 10.531, 9.473], [4.92, 4.274, 6.189], [10.036, 9.671, 7.681], [2.004, 10.479, 2.415], [6.035, 2.791, 10.222], [3.954, 5.992, 2.252], [3.896, 5.604, 10.136], [9.09, 2.91, 10.472]], "In": [[6.76, 5.664, 0.696], [4.278, 3.006, 2.0], [8.394, 8.992, 2.597], [2.599, 0.405, 10.701], [4.055, 1.285, 7.626], [9.788, 5.72, 1.256], [7.229, 4.571, 3.662], [4.291, 7.537, 5.23], [6.143, 6.62, 7.993], [6.564, 9.778, 5.727], [0.378, 8.249, 0.022], [5.017, 8.817, 1.472], [8.89, 7.001, 5.017], [1.471, 3.67, 0.261], [8.003, 8.587, 10.262], [2.057, 4.365, 7.546], [10.223, 10.604, 4.843], [10.394, 1.775, 2.355], [3.233, 8.605, 8.903], [2.077, 2.307, 5.045], [7.963, 0.955, 7.908], [7.361, 1.028, 2.106], [10.262, 3.556, 5.774], [2.389, 9.945, 5.942], [0.996, 5.092, 3.491], [9.951, 6.416, 8.559]], "O": [[1.674, 7.104, 4.576], [10.895, 6.237, 10.442], [8.637, 10.294, 6.428], [4.362, 10.135, 8.007], [7.456, 5.526, 5.569], [4.485, 7.486, 3.135], [4.279, 6.842, 8.838], [5.124, 1.434, 9.397], [9.174, 0.057, 3.084], [8.043, 6.065, 2.436], [2.505, 4.551, 9.62], [2.19, 1.127, 8.806], [5.493, 4.832, 2.303], [5.869, 8.012, 6.58], [6.245, 0.515, 3.996], [1.488, 4.233, 5.274], [3.253, 0.817, 5.759], [1.67, 9.475, 9.892], [4.27, 9.829, 10.663], [1.473, 8.858, 1.717], [7.416, 8.421, 4.336], [0.449, 10.327, 6.589], [6.88, 9.983, 1.486], [9.959, 5.174, 4.464], [3.086, 2.359, 0.423], [7.88, 6.808, 9.029], [6.241, 0.883, 6.621], [2.758, 4.585, 2.328], [0.073, 3.809, 1.846], [6.003, 2.243, 1.073], [7.233, 10.204, 9.174], [9.464, 4.646, 7.546], [10.05, 8.514, 3.956], [8.966, 1.657, 0.867], [3.622, 3.178, 6.918], [8.467, 4.556, 0.126], [1.357, 10.05, 4.084], [4.401, 9.631, 5.005], [9.93, 8.616, 9.184], [7.969, 2.607, 3.539], [10.878, 2.844, 9.933], [3.451, 1.878, 3.5], [10.147, 7.709, 6.643], [7.672, 2.551, 9.3], [0.743, 2.673, 7.09], [5.437, 4.55, 10.386], [3.855, 10.44, 2.338], [0.044, 1.828, 4.433], [0.971, 6.037, 7.69], [9.341, 8.208, 0.913], [2.543, 8.172, 6.896], [8.305, 2.581, 6.309], [6.092, 4.508, 7.662], [0.435, 6.579, 2.218], [6.357, 7.634, 0.293], [9.901, 0.499, 8.573], [3.695, 6.755, 0.611], [1.095, 0.745, 1.387], [5.763, 3.393, 4.842], [3.892, 5.72, 5.997]]}}, "run_times": ["r²SCAN response to a field in our DFT code, 4 runs (100 atoms): 27 to 30 s each on one H100."]}